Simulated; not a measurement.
{"formula": "HfPd6Bi", "space_group": "P4/mmm", "property": "plasma frequency and Fermi velocity", "method": {"name": "r²SCAN", "program": "The DFT code and BoltzTraP2 26.3.1", "known_error": "In our tests on 28 metals, its plasma frequencies missed the measured ones by 13% in the median and were mostly too high, most of all in the magnets Fe and FeSn, at 1.7 and 2.6 times the measured."}, "notes": ["BoltzTraP2 interpolated the bands from 160 irreducible k-points. The sums over the Fermi surface are at 300 K, without spin–orbit coupling. The plasma frequency is Drude's, unscreened. All electrons are taken to have one mean free path λ, which isn't calculated. Correlations that make electrons heavier are left out."], "values": {"plasma_frequency_eV": 3.12, "rms_fermi_velocity_1e5_m_per_s": 4.13, "resistivity_times_mean_free_path_1e-16_ohm_m2": 22.9, "lowest_plasma_frequency_eV": 2.6, "highest_plasma_frequency_eV": 3.35, "resistivity_times_mean_free_path_along_best_axis_1e-16_ohm_m2": 19.6, "resistivity_times_mean_free_path_along_worst_axis_1e-16_ohm_m2": 34.4}, "structure": {"cell": {"a": 4.034, "c": 8.121}, "sites": [["Hf", "1a", 0, 0, 0], ["Pd", "1c", 0.5, 0.5, 0], ["Pd", "1d", 0.5, 0.5, 0.5], ["Pd", "4i", 0, 0.5, 0.2368], ["Bi", "1b", 0, 0, 0.5]], "relaxed_in": "r²SCAN", "starting_structure": "a calculated one from the Alexandria database"}, "ground_state": {"method": "r²SCAN", "program": "dft", "energy_above_hull_meV_per_atom": 12, "magnetic_order": "none"}, "notes_on_the_results": {"notes": ["The plasma frequency is 3.35 eV in the ab plane and 2.60 along c, with a root mean square of 3.12. On their own k-mesh, these sums have 0.36 states per eV and atom at the Fermi level.", "The resistivity times λ is 19.6 × 10⁻¹⁶ Ω m² in the ab plane and 34.4 along c, with a harmonic mean of 22.9."]}, "run_times": {"this_property": ["r²SCAN single point with band energies, 2 runs (8 atoms, 384 k-points): 15 s (bands at 65 k-points) and 24 s (bands at 160 k-points) on 4 vCPUs (AMD EPYC).", "r²SCAN single point with band energies (8 atoms, 384 k-points, bands at 320 k-points): 11 s on 16 vCPUs (AMD EPYC).", "BoltzTraP2, band interpolation and Boltzmann transport, 2 runs (8 atoms, 4 bands): 3 s (65 irreducible k-points) and 4 s (160 irreducible k-points) on 4 vCPUs (AMD EPYC).", "Together these used 6.0 vCPU-minutes."]}}